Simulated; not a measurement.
{"material": "amorphous SiO₂/largely crystalline HfO₂ with an oxide layer of 75% Sc and 25% C", "family": "dipole layers between amorphous silica and largely crystalline hafnia", "design": {"dopant": "Sc", "codopant": "C", "share": 25}, "added_cations_1e14_per_cm2": {"C": 1.81, "Sc": 5.44}, "method": "Learned potentials made this structure. NEP89 quenched the two films, and PET-MAD relaxed them, and then, with every mass set to 25 u, melted the middle of the stack at 5000 K, held it at 3200 K for 4.5 ps, cooled it to 1400 K in 9 ps and then to 100 K, and relaxed it. r²SCAN at 500 eV (PAW, Γ point, dipole correction) then relaxed it for up to 12 steps, towards 0.12 eV/Å. Atoms tagged 0 stayed where the potentials put them, and those tagged 2 moved as one body. The undoped stacks' and crystalline oxides' values were calculated beforehand in the DFT code, with the same PAW files. A threshold shift is the vacuum step of a blank, which is the same stack with a layer of HfO₂, less this stack's. In trials with C alone, no chain of bonds joined the silica to the hafnia in 12 of 16 cells. The shift of such a cell is that of two separate faces with the oxide between them, and not of a bonded gate stack. About half of the carbon was free CO₂.", "check_against_measurements": "This method missed its check: for six elements, differences between mean shifts were 0.32 V off, where 0.25 was allowed and predicting no change gives 0.44. That supports a large change's direction, and not its size. The other quantities are unchecked. No measured shift was compared for C. Measured with Sc alone, in other stacks: −0.05 V for a whole film of its oxide, with fixed charge taken out (Adachi et al., ECS Transactions 11(4), 157, 2007).", "limits": "There is no silicon channel, gate metal or fixed charge, and the layer was put at the interface by hand. The potentials have no explicit long-range electrostatics. PET-MAD's energies favour large dipoles more than r²SCAN's do, so it probably exaggerates differences between layers. The slab's free faces can set its gap. The melt's height is fixed by an assumed volume for each oxide, which the added thickness mostly repeats.", "note": "This is one small glass. Its step scatters from glass to glass by 0.6 to 1.2 V, depending on the layer, so only the mean of many is a prediction. A state's shares are as the DFT code divides it among the atoms, and another division would give other shares.", "zero_of_the_shifts": "The blank only adds HfO₂ to HfO₂, which should shift nothing, yet its vacuum step lies 0.26 ± 0.05 V from that of the stack with no layer, for an unknown cause. So the zero of these shifts is unsure by about that much, and those from the blank were mostly more negative than the measured ones. This layer's mean shift is negative from the blank and positive from the stack with no layer, so the calculation doesn't show which way it moves a threshold.", "threshold_shift_of_all_cells_V": {"mean": -0.112, "standard_error": 0.085, "cells": 128, "mean_from_the_stack_with_no_layer": 0.152}, "r2SCAN": {"vacuum_step_hafnia_less_silica_eV": -0.494, "slab_gap_eV": 4.459, "highest_filled_state_shares": {"O": 0.95, "Si": 0.0, "Hf": 0.05, "Sc": 0.0, "C": 0.0}, "lowest_empty_state_shares": {"O": 0.27, "Si": 0.01, "Hf": 0.03, "Sc": 0.59, "C": 0.1}, "threshold_shift_V": -1.133, "largest_force_left_eV_per_angstrom": 0.353, "dopants": {"C": {"effective_coordination_number": 2.99, "oxygen_bond_angstrom": 1.279, "share_of_its_oxygens_on_Si": 0.0, "share_of_its_oxygens_on_Hf": 0.33}, "Sc": {"effective_coordination_number": 4.43, "oxygen_bond_angstrom": 2.031, "share_of_its_oxygens_on_Si": 0.25, "share_of_its_oxygens_on_Hf": 0.4}}, "Si_O_Si_bridges": 46, "oxygens_on_one_Si": 4, "O_O_bonds": 0}, "structure_from_the_learned_potentials": {"cell_angstrom": [10.5, 10.5, 29.0], "elements": "O O O Si O Si Si Si O O O O O O Si O Si Si O O O O O O Si O Si O O Si Si Si O Si O O O Si Si O O O O O O O O Si O O O Si O Si O O O O O O Si O Si O Si O Si O Si O Si O O O O O O O Hf O O O O O O Hf Hf Hf O Hf O Hf O O Hf O O O O O O O O O O Hf O O Hf O O O O Hf O Hf Hf O O O O Hf O Hf O O Hf O O O Hf Hf O O Hf Hf Hf Hf O Hf Hf O O Hf Sc C Sc O O O O O Sc O Sc O O O O C O Sc Sc O O", "tags": "101000111111111001111000110001010101111100111011101011100000001001110000112112112122122211111222121211211222112211112222212112211111212222212221111111111111111111111", "positions_angstrom": [[5.285, 7.321, 11.258], [4.009, 0.845, 5.718], [0.729, 1.607, 12.189], [4.506, 9.771, 5.833], [3.148, 3.468, 6.185], [2.521, 4.906, 6.782], [3.755, 4.791, 9.656], [9.046, 3.022, 9.25], [4.739, 9.641, 12.321], [9.286, 3.377, 12.515], [7.257, 0.866, 12.472], [9.589, 7.474, 12.019], [2.94, 5.681, 10.699], [7.747, 5.553, 12.536], [3.777, 0.464, 12.22], [4.399, 2.02, 8.078], [7.486, 9.611, 6.024], [4.277, 1.908, 9.736], [3.087, 0.82, 20.009], [2.559, 0.23, 13.239], [7.296, 8.617, 11.959], [7.993, 0.663, 5.883], [10.472, 0.589, 6.268], [8.596, 8.468, 5.61], [5.75, 8.877, 11.362], [7.621, 6.616, 10.203], [9.773, 7.464, 6.166], [3.448, 8.718, 5.122], [9.188, 4.302, 8.295], [0.965, 0.172, 12.883], [3.411, 1.947, 6.781], [7.913, 4.063, 11.945], [0.634, 7.739, 5.276], [0.165, 3.02, 11.712], [2.069, 1.305, 7.439], [0.915, 9.411, 11.855], [1.586, 6.836, 12.464], [8.373, 7.82, 10.99], [2.306, 5.382, 12.172], [7.957, 3.57, 10.35], [2.666, 6.396, 6.074], [0.243, 10.16, 8.663], [8.936, 8.834, 9.877], [3.463, 3.265, 10.07], [1.167, 4.24, 11.984], [9.349, 5.873, 6.093], [5.854, 9.616, 9.902], [0.667, 7.844, 11.631], [0.787, 7.74, 10.006], [8.902, 1.745, 8.161], [3.457, 0.757, 10.617], [9.834, 4.478, 6.807], [5.364, 5.059, 9.843], [6.129, 1.894, 12.018], [10.391, 2.8, 10.12], [1.863, 9.152, 6.962], [10.144, 7.732, 7.743], [6.03, 9.548, 5.252], [9.42, 3.087, 6.002], [0.948, 4.583, 6.956], [9.185, 1.55, 6.561], [3.348, 5.159, 8.139], [6.002, 6.509, 10.032], [7.209, 9.273, 7.587], [2.166, 7.961, 5.848], [4.684, 1.687, 12.787], [10.321, 8.644, 9.052], [6.514, 3.404, 12.464], [1.078, 0.036, 7.323], [4.611, 9.432, 7.431], [5.838, 8.989, 8.385], [5.655, 7.423, 8.774], [8.049, 0.724, 15.654], [3.117, 4.383, 19.811], [1.694, 4.342, 23.826], [8.392, 4.285, 19.911], [5.864, 7.803, 20.241], [4.133, 0.833, 23.876], [9.881, 0.821, 18.557], [3.47, 2.494, 18.206], [1.729, 2.596, 21.869], [8.408, 0.819, 19.935], [1.693, 0.842, 23.822], [6.946, 7.837, 23.827], [0.567, 0.821, 20.204], [5.57, 4.336, 22.353], [0.322, 4.339, 22.35], [8.239, 6.085, 23.45], [0.586, 4.407, 20.118], [7.219, 2.624, 19.755], [3.132, 7.844, 20.025], [1.987, 6.116, 19.744], [5.633, 6.545, 14.71], [4.136, 4.335, 23.877], [5.57, 0.834, 22.354], [9.383, 0.838, 23.878], [8.57, 2.518, 18.027], [1.731, 9.587, 21.868], [8.726, 6.12, 18.24], [9.386, 4.337, 23.876], [3.596, 7.16, 15.367], [0.577, 7.786, 20.19], [9.702, 2.59, 22.06], [5.979, 2.828, 18.172], [6.4, 3.634, 15.264], [8.237, 9.585, 23.452], [9.707, 9.59, 22.063], [4.454, 2.585, 22.063], [7.313, 9.567, 19.817], [6.024, 9.42, 18.334], [6.98, 6.088, 21.867], [9.705, 6.088, 22.057], [0.59, 9.587, 18.272], [4.542, 4.352, 18.33], [3.332, 6.269, 18.095], [9.834, 4.303, 18.438], [8.236, 2.587, 23.453], [4.455, 9.584, 22.06], [6.982, 9.582, 21.869], [6.945, 4.339, 23.823], [1.695, 7.836, 23.82], [4.619, 0.816, 18.417], [1.731, 6.084, 21.864], [9.842, 7.824, 18.592], [0.592, 2.516, 18.278], [4.456, 6.085, 22.06], [0.319, 0.841, 22.353], [5.854, 0.874, 20.105], [3.491, 9.586, 18.208], [5.854, 4.323, 20.209], [2.044, 9.606, 19.734], [2.04, 2.563, 19.715], [9.387, 7.835, 23.873], [8.407, 7.857, 20.019], [0.322, 7.836, 22.348], [5.574, 7.834, 22.353], [2.986, 6.084, 23.449], [2.985, 2.586, 23.451], [4.135, 7.834, 23.877], [7.231, 6.036, 19.739], [2.987, 9.584, 23.451], [6.979, 2.585, 21.87], [6.942, 0.836, 23.823], [4.64, 7.855, 18.589], [4.844, 4.448, 14.538], [4.856, 7.274, 15.474], [2.367, 5.884, 16.337], [7.616, 8.756, 14.726], [5.636, 0.748, 16.643], [0.632, 5.977, 15.252], [10.34, 10.411, 13.97], [3.348, 4.948, 13.296], [7.018, 2.277, 16.417], [3.824, 4.506, 16.308], [8.374, 10.452, 13.874], [9.983, 4.418, 16.339], [5.756, 1.874, 10.408], [0.769, 6.176, 18.074], [8.924, 6.015, 15.219], [10.013, 5.469, 15.595], [8.589, 9.516, 18.003], [7.656, 6.886, 13.995], [6.971, 9.679, 16.459], [5.837, 6.066, 18.287], [5.355, 8.059, 16.347]]}, "structure_after_r2SCAN": {"cell_angstrom": [10.5, 10.5, 29.0], "elements": "O O O Si O Si Si Si O O O O O O Si O Si Si O O O O O O Si O Si O O Si Si Si O Si O O O Si Si O O O O O O O O Si O O O Si O Si O O O O O O Si O Si O Si O Si O Si O Si O O O O O O O Hf O O O O O O Hf Hf Hf O Hf O Hf O O Hf O O O O O O O O O O Hf O O Hf O O O O Hf O Hf Hf O O O O Hf O Hf O O Hf O O O Hf Hf O O Hf Hf Hf Hf O Hf Hf O O Hf Sc C Sc O O O O O Sc O Sc O O O O C O Sc Sc O O", "tags": "101000111111111001111000110001010101111100111011101011100000001001110000112112112122122211111222121211211222112211112222212112211111212222212221111111111111111111111", "positions_angstrom": [[5.288, 7.326, 11.253], [4.009, 0.845, 5.718], [0.765, 1.585, 12.153], [4.506, 9.771, 5.833], [3.148, 3.468, 6.185], [2.521, 4.906, 6.782], [3.757, 4.8, 9.663], [9.063, 3.011, 9.237], [4.773, 9.664, 12.324], [9.292, 3.31, 12.489], [7.32, 0.927, 12.385], [9.57, 7.536, 12.018], [2.972, 5.675, 10.747], [7.837, 5.524, 12.48], [3.816, 0.484, 12.221], [4.399, 2.02, 8.078], [7.486, 9.611, 6.024], [4.272, 1.914, 9.723], [2.988, 0.692, 19.644], [2.612, 0.275, 13.252], [7.296, 8.673, 11.887], [7.993, 0.663, 5.883], [10.472, 0.589, 6.268], [8.596, 8.468, 5.61], [5.746, 8.884, 11.342], [7.626, 6.627, 10.192], [9.773, 7.464, 6.166], [3.448, 8.718, 5.122], [9.188, 4.302, 8.295], [1.025, 0.179, 12.897], [3.411, 1.947, 6.781], [7.953, 4.039, 11.91], [0.634, 7.739, 5.276], [0.184, 2.991, 11.69], [2.069, 1.305, 7.439], [0.973, 9.41, 11.875], [1.544, 6.822, 12.476], [8.365, 7.85, 10.961], [2.279, 5.376, 12.198], [7.964, 3.531, 10.33], [2.666, 6.396, 6.074], [0.243, 10.16, 8.663], [8.934, 8.851, 9.848], [3.467, 3.272, 10.072], [1.164, 4.228, 11.945], [9.349, 5.873, 6.093], [5.819, 9.632, 9.886], [0.666, 7.86, 11.639], [0.778, 7.747, 10.014], [8.902, 1.745, 8.161], [3.473, 0.768, 10.622], [9.834, 4.478, 6.807], [5.367, 5.064, 9.838], [6.166, 1.909, 11.939], [10.412, 2.794, 10.094], [1.863, 9.152, 6.962], [10.144, 7.732, 7.743], [6.03, 9.548, 5.252], [9.42, 3.087, 6.002], [0.948, 4.583, 6.956], [9.185, 1.55, 6.561], [3.348, 5.159, 8.139], [6.007, 6.514, 10.031], [7.209, 9.273, 7.587], [2.166, 7.961, 5.848], [4.74, 1.718, 12.754], [10.324, 8.646, 9.047], [6.475, 3.458, 12.364], [1.078, 0.036, 7.323], [4.611, 9.432, 7.431], [5.838, 8.989, 8.385], [5.655, 7.423, 8.774], [8.101, 0.656, 15.517], [3.015, 4.281, 19.467], [1.603, 4.22, 23.488], [8.285, 4.182, 19.621], [5.741, 7.689, 19.887], [4.042, 0.711, 23.538], [9.775, 0.707, 18.223], [3.365, 2.392, 17.856], [1.638, 2.473, 21.532], [8.313, 0.69, 19.618], [1.602, 0.72, 23.485], [6.854, 7.714, 23.489], [0.476, 0.695, 19.86], [5.479, 4.214, 22.015], [0.231, 4.216, 22.013], [8.148, 5.963, 23.113], [0.497, 4.263, 19.811], [7.134, 2.499, 19.448], [3.021, 7.68, 19.605], [1.854, 5.972, 19.347], [5.838, 6.437, 14.422], [4.044, 4.213, 23.539], [5.479, 0.712, 22.016], [9.292, 0.716, 23.541], [8.471, 2.409, 17.762], [1.64, 9.464, 21.531], [8.518, 6.01, 17.922], [9.295, 4.215, 23.538], [3.767, 7.124, 14.924], [0.484, 7.68, 19.851], [9.611, 2.468, 21.723], [5.892, 2.707, 17.863], [6.727, 3.669, 15.005], [8.146, 9.462, 23.114], [9.616, 9.468, 21.725], [4.363, 2.462, 21.725], [7.195, 9.446, 19.494], [5.868, 9.333, 18.03], [6.889, 5.965, 21.529], [9.614, 5.965, 21.719], [0.456, 9.462, 17.937], [4.477, 4.224, 18.028], [3.16, 6.086, 17.592], [9.718, 4.221, 18.156], [8.145, 2.465, 23.116], [4.364, 9.462, 21.723], [6.89, 9.459, 21.532], [6.854, 4.217, 23.485], [1.604, 7.713, 23.482], [4.515, 0.695, 18.073], [1.64, 5.961, 21.526], [9.706, 7.683, 18.274], [0.483, 2.406, 17.957], [4.364, 5.962, 21.722], [0.228, 0.718, 22.015], [5.751, 0.765, 19.777], [3.364, 9.472, 17.833], [5.743, 4.204, 19.87], [1.927, 9.477, 19.37], [1.94, 2.447, 19.369], [9.296, 7.713, 23.535], [8.301, 7.739, 19.721], [0.231, 7.714, 22.01], [5.482, 7.712, 22.016], [2.895, 5.962, 23.111], [2.894, 2.464, 23.114], [4.044, 7.712, 23.539], [7.102, 5.935, 19.414], [2.896, 9.461, 23.113], [6.888, 2.463, 21.532], [6.851, 0.713, 23.485], [4.508, 7.722, 18.209], [5.206, 4.303, 14.127], [5.014, 7.184, 15.115], [2.687, 5.565, 15.616], [7.729, 8.726, 14.539], [5.598, 0.678, 16.314], [0.846, 5.192, 14.929], [10.424, 10.428, 13.998], [3.272, 4.967, 13.387], [7.032, 2.213, 16.191], [4.161, 4.318, 15.899], [8.464, 10.443, 13.765], [9.697, 4.226, 16.047], [5.766, 1.886, 10.351], [0.506, 6.008, 17.822], [9.382, 6.188, 15.054], [10.14, 5.186, 15.344], [8.449, 9.389, 17.712], [7.906, 6.848, 13.958], [6.905, 9.609, 16.219], [5.69, 5.96, 17.969], [5.46, 7.955, 16.027]]}, "run_times": ["melt and quench of 2 cells with the learned potential PET-MAD, 64 runs (165 atoms): 2,082 to 5,912 s each on 4 vCPUs (AMD EPYC, Intel Xeon).", "r²SCAN relaxation, 128 runs (165 atoms): 123 to 1,053 s each on 16 vCPUs (AMD EPYC, Intel Xeon).", "HSE06 single point, 4 runs (165 atoms): 531 to 640 s each on 16 vCPUs (AMD EPYC, Intel Xeon)."]}